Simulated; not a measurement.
{"formula": "TiPt4Al3", "space_group": "Pmma", "property": "Bader charges", "method": {"name": "r²SCAN, with Bader's analysis of the density", "program": "our DFT code", "known_error": "In our tests on over 100 crystals, our DFT code's and VASP's mean charges of an element differed by 0.01 e in the median, and by about 0.3 e at most, in perchlorates, where our DFT code's match a calculation with all the electrons."}, "notes": ["Sites are numbered by element in the order of the structure's list, and are given only where an element's atoms differ by 0.05 e or more.", "A Bader charge is not an oxidation state: in a salt it's usually smaller, and in an alloy it also counts how the atoms share the space.", "Our own script averages the atoms' charges, and gives any maximum of the density on a bond between two like atoms of a non-metal or metalloid to those atoms.", "Electrons between the atoms, as in an electride, count as an atom's unless the density has a maximum there.", "The values leave out spin–orbit coupling."], "values": {"mean_charges_e": {"Ti": 1.56, "Pt": -1.91, "Al": 2.03}, "charges_of_unlike_sites_e": {"Al1": 1.97, "Al2": 2.04, "Al3": 2.08}, "mean_basin_volumes_Å3": {"Ti": 9.0, "Pt": 22.9, "Al": 5.6}}, "structure": {"cell": {"a": 9.106, "b": 5.604, "c": 4.611}, "sites": [["Ti", "2a", 0, 0, 0], ["Pt", "4h", 0, 0.2512, 0.5], ["Pt", "4k", 0.25, 0.2495, 0.0905], ["Al", "2b", 0, 0.5, 0], ["Al", "2e", 0.25, 0, 0.5793], ["Al", "2f", 0.25, 0.5, 0.5892]], "relaxed_in": "r²SCAN", "starting_structure": "a calculated one from the Alexandria database"}, "ground_state": {"method": "r²SCAN", "program": "our DFT code", "energy_above_hull_meV_per_atom": 77, "magnetic_order": "none"}, "run_times": {"this_property": ["Our DFT code, r²SCAN single point with Bader charges (16 atoms, 392 k-points): 19 s on 16 vCPUs (Intel Xeon)."]}}